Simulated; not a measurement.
{"formula": "MgZn2Se3", "space_group": "Cc", "property": "point defect", "of": {"defect": "interstitial H"}, "method": {"name": "r²SCAN supercell at one k-point, searched from several starting structures in PBEsol, corrected for its size, and set against HSE06's band edges", "program": "VASP 6.6.1, with our DFT code for the band edges and the permittivity, and pydefect 0.10.1 for the correction", "known_error": "Hydrogen's levels were 0.07 eV from measured ones on average in eight semiconductors; formation energies were 0.5 eV off for Schottky and Frenkel pairs, nearly all in halides, and a like calculation of neutral oxygen vacancies was 0.8 eV off."}, "notes": ["Charges from +1 to −1 were calculated, in a supercell of 48 atoms whose images lie 10.8 Å apart. There, at one mean-value k-point, away from Γ, VASP relaxed eleven defect structures with PBEsol, and then, with r²SCAN, the best at each charge that the defect held. A relaxation stops, often at its first step in the second functional, once it is predicted to gain under 4 meV more in the first or 8 meV in the second, and that gain is counted. One that runs out of steps may have up to 50 meV left. The size correction (after Kumagai and Oba) uses a static permittivity of 8.4 to 8.5 by axis.", "H₂ is taken as no richer than at 1000 K and 1 bar, and all else is at 0 K.", "Only its likeliest places were calculated, so a lower one may have been missed. Only the nearest neighbours are listed, so longer bonds may be left out. HSE06 often makes so wide a gap too narrow, by a few tenths of an eV or, in the widest, by over 2 eV, so levels may lie further from one edge or both than is given, and one just inside the true gap may be missed. The edges' error also passes into the formation energies of charged states, and of those with a shallow or localised carrier.", "The remaining notes are on the crystal's structure and ground state.", "The gap in r²SCAN is typically 20 to 30% too narrow, by our tests."], "structure": {"cell": {"a": 7.051, "b": 12.238, "c": 7.042, "beta": 109.34}, "sites": [["Mg", "4a", 0, 0.0856, 0], ["Zn", "4a", 0.0007, 0.2527, 0.5005], ["Zn", "4a", 0.0019, 0.4172, 0.0005], ["Se", "4a", 0.37, 0.411, 0.1162], ["Se", "4a", 0.3714, 0.2432, 0.629], ["Se", "4a", 0.3861, 0.0824, 0.1296]], "relaxed_in": "r²SCAN", "starting_structure": "a calculated one from the Alexandria database"}, "values": {"host_band_gap_eV": 2.78, "stable_charges": [1, -1], "transition_levels": [{"charges": "+1/-1", "above_valence_band_eV": 1.6, "below_conduction_band_eV": 1.18}], "formation_energy_with_fermi_level_at_valence_band_top_eV": {"+1": 0.61, "-1": 3.81}, "formation_energy_with_fermi_level_in_mid_gap_eV": 2.0, "growth_for_these_energies": {"favours_the_defect": "most", "chemical_potentials_from_elements_at_0_K_eV": {"H": -0.71}, "in_equilibrium_with": ["H₂ gas at 1000 K and 1 bar"]}}, "ground_state": {"method": "r²SCAN", "program": "our DFT code", "energy_above_hull_meV_per_atom": 13, "magnetic_order": "none"}, "notes_on_the_results": {"notes": ["Aligned by the mean electrostatic potential, HSE06's valence-band top lies 0.34 eV below r²SCAN's, and its conduction-band bottom 0.14 eV above r²SCAN's, whose gap is 2.31 eV with the supercell's settings. Unless it is said below, a deep level stays put while those edges move, so its depth changes by that edge's shift.", "The level (+1/−1) takes more than one electron at once (negative U), and there the charge 0 lies 0.44 eV higher with its electron self-trapped (and its self-interaction taken out).", "At a charge of +1, it has 1 Se at 1.49 Å. At a charge of −1, it has 1 Zn at 1.75 Å and 2 Mg at 2.06 Å, and one Zn atom has moved 0.8 Å towards it.", "The following capture's numbers are only for information, and aren't settled, since one of its two states is never stable. At a charge of 0 the defect can capture a hole from the valence-band top, which frees 2.04 eV. The atoms then move, by 3.7 amu^½ Å in mass-weighted distance, and give 0.97 eV to phonons, so the emission peaks at 1.07 eV. Of that relaxation, 0.11 eV is the correction for the cell's size, mostly for the ions' polarisation beyond it. The motion and its forces are only those within the cell. By the forces that set off that motion, the phonons' mean energy is 137 meV, and so the Huang–Rhys factor is 7.0. That makes the band 0.86 eV wide at half its height in the cold, and 0.86 eV at 300 K. The two states' parabolas cross 0.30 eV up, which is the classical barrier to capture without light. Any error in HSE06's gap passes into these energies. This capture is at the level (+1/0), 2.04 eV above the valence-band top and 0.75 eV below the conduction-band bottom. That isn't among the levels above, since the state at a charge of 0 misses being stable by 0.44 eV where it comes nearest. In that state the electron traps itself. 37% of its orbital is on one Se, with 20% on one Zn and 13% on one H nearby. The Se's bond to H, of 1.49 Å, lengthens by 0.31 Å, its bond to Zn, of 2.52 Å, shortens by 0.10 Å, and its 2 bonds to Mg, of 2.62 Å, shorten by 0.10 Å. The Se moves 0.23 Å relative to those neighbours.", "With the Fermi level at the valence-band top, the formation energy is 2.65 eV at a charge of 0. By these runs that charge is never stable."]}, "run_times": {"this_property": ["Our DFT code, r²SCAN single point (12 atoms, 36 k-points): 13 s on 4 vCPUs (AMD EPYC).", "Our DFT code, HSE06 single point (12 atoms, 36 k-points): 69 s on 16 vCPUs (AMD EPYC).", "Our DFT code, r²SCAN single point with band energies (12 atoms, 4×4×4 k-mesh, bands at 4 k-points): 18 s on 4 vCPUs (AMD EPYC).", "Our DFT code, r²SCAN DFPT Γ-point phonons, permittivity and Born charges with their ground state (12 atoms, 60 k-points, 5×5×5 k-mesh for the density and further k-points of its own for the field's response): 1.8 min on 16 vCPUs (AMD EPYC).", "pydefect, finite-size charge corrections, 15 runs: 2 to 4 s each on 4 vCPUs (AMD EPYC), summing to 47 s.", "Its runs, timed or not, include those on the perfect crystal, and any on an element, but not those behind its hull of competing phases."]}}